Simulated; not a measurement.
{"formula": "La2CdRhO6", "space_group": "P2_1/c", "property": "Bader charges", "method": {"name": "r²SCAN, with Bader's analysis of the density", "program": "our DFT code", "known_error": "In our tests on over 100 crystals, our DFT code's and VASP's mean charges of an element differed by 0.01 e in the median, and by about 0.3 e at most, in perchlorates, where our DFT code's match a calculation with all the electrons."}, "notes": ["A Bader charge is not an oxidation state: in a salt it's usually smaller, and in an alloy it also counts how the atoms share the space.", "Our own script averages the atoms' charges, and gives any maximum of the density on a bond between two like atoms of a non-metal or metalloid to those atoms.", "The remaining notes are on the crystal's structure and ground state.", "r²SCAN can choose the wrong magnetic order, or give one to a crystal that really has none."], "caution": "The crystal's structure or ground state is in some doubt; see the notes after the results.", "structure": {"cell": {"a": 5.624, "b": 5.914, "c": 9.884, "beta": 124.53}, "sites": [["La", "4e", 0.2628, 0.0615, 0.7484], ["Cd", "2a", 0, 0, 0], ["Rh", "2d", 0.5, 0, 0.5], ["O", "4e", 0.154, 0.0432, 0.2626], ["O", "4e", 0.2601, 0.6794, 0.0506], ["O", "4e", 0.3879, 0.2173, 0.0614]], "relaxed_in": "r²SCAN", "starting_structure": "a calculated one from the Alexandria database"}, "values": {"mean_charges_e": {"La": 2.16, "Cd": 1.29, "Rh": 1.59, "O": -1.2}, "mean_basin_volumes_Å3": {"La": 18.0, "Cd": 13.3, "Rh": 10.8, "O": 12.5}}, "ground_state": {"method": "r²SCAN", "program": "our DFT code", "energy_above_hull_meV_per_atom": 9, "magnetic_order": "ferromagnetic"}, "notes_on_the_results": {"notes": ["The remaining notes are on the crystal's structure and ground state.", "Without a U, the gap in r²SCAN of a compound with moments on an open d shell can be several times too narrow.", "The ground state leaves out spin–orbit coupling, which is strong on Rh, and can change or remove the moments, and with them the order and any gap."]}, "run_times": {"this_property": ["Our DFT code, r²SCAN single point with Bader charges (20 atoms, 160 k-points, spin-polarised): 72 s on 16 vCPUs (Intel Xeon)."]}}